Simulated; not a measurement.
{"material": "amorphous SiO₂/largely crystalline HfO₂ with an oxide layer of 75% Rb and 25% Ti", "family": "dipole layers between amorphous silica and largely crystalline hafnia", "design": {"dopant": "Ti", "codopant": "Rb", "share": 75}, "added_cations_1e14_per_cm2": {"Rb": 5.44, "Ti": 1.81}, "method": "Learned potentials made this structure. NEP89 quenched the two films, and PET-MAD relaxed them, and then, with every mass set to 25 u, melted the middle of the stack at 5000 K, held it at 3200 K for 4.5 ps, cooled it to 1400 K in 9 ps and then to 100 K, and relaxed it. r²SCAN at 500 eV (PAW, Γ point, dipole correction) then relaxed it for up to 12 steps, towards 0.12 eV/Å. Atoms tagged 0 stayed where the potentials put them, and those tagged 2 moved as one body. The undoped stacks' and crystalline oxides' values were calculated beforehand in the DFT code, with the same PAW files. A threshold shift is the vacuum step of a blank, which is the same stack with a layer of HfO₂, less this stack's.", "check_against_measurements": "This method missed its check: for six elements, differences between mean shifts were 0.32 V off, where 0.25 was allowed and predicting no change gives 0.44. That supports a large change's direction, and not its size. The other quantities are unchecked. No measured shift was compared for Rb. Measured with Ti alone, in other stacks: about +0.25 V for 1 nm of its oxide (Maeng et al., Applied Physics Letters 96, 082905, 2010).", "limits": "There is no silicon channel, gate metal or fixed charge, and the layer was put at the interface by hand. The potentials have no explicit long-range electrostatics. PET-MAD's energies favour large dipoles more than r²SCAN's do, so it probably exaggerates differences between layers. The slab's free faces can set its gap. The melt's height is fixed by an assumed volume for each oxide, which the added thickness mostly repeats.", "note": "This is one small glass. Its step scatters from glass to glass by 0.6 to 1.2 V, depending on the layer, so only the mean of many is a prediction. A state's shares are as the DFT code divides it among the atoms, and another division would give other shares.", "zero_of_the_shifts": "The blank only adds HfO₂ to HfO₂, which should shift nothing, yet its vacuum step lies 0.26 ± 0.05 V from that of the stack with no layer, for an unknown cause. So the zero of these shifts is unsure by about that much, and those from the blank were mostly more negative than the measured ones.", "threshold_shift_of_all_cells_V": {"mean": -1.564, "standard_error": 0.106, "cells": 126, "mean_from_the_stack_with_no_layer": -1.302}, "r2SCAN": {"vacuum_step_hafnia_less_silica_eV": 0.088, "slab_gap_eV": 2.934, "highest_filled_state_shares": {"O": 0.94, "Si": 0.0, "Hf": 0.05, "Rb": 0.01, "Ti": 0.0}, "lowest_empty_state_shares": {"O": 0.5, "Si": 0.42, "Hf": 0.0, "Rb": 0.08, "Ti": 0.0}, "threshold_shift_V": -1.458, "largest_force_left_eV_per_angstrom": 0.1, "dopants": {"Rb": {"effective_coordination_number": 5.77, "oxygen_bond_angstrom": 2.921, "share_of_its_oxygens_on_Si": 0.52, "share_of_its_oxygens_on_Hf": 0.56}, "Ti": {"effective_coordination_number": 3.81, "oxygen_bond_angstrom": 1.82, "share_of_its_oxygens_on_Si": 0.25, "share_of_its_oxygens_on_Hf": 0.75}}, "Si_O_Si_bridges": 43, "oxygens_on_one_Si": 9, "O_O_bonds": 0}, "structure_from_the_learned_potentials": {"cell_angstrom": [10.5, 10.5, 29.0], "elements": "O O Si O O O O Si Si O O Si O O O Si O O Si Si Si O O Si O O O Si O O Si Si O O O O O Si Si O O O Si Si O O Si O O Si O O O O O O O O O Si O Si Si O O O O Si Si O O Si Hf O O O Hf Hf O O O Hf O Hf O Hf Hf O O Hf Hf O O O O Hf O O O O Hf Hf O Hf Hf O O O O O O O O O Hf Hf Hf Hf O O O O O Hf O O Hf O O O O Hf O O O Hf Hf O O O Hf O O O Rb O Ti Ti O Rb O O Rb Rb O O Rb Rb O", "tags": "100010111010110001101101111100110011101101010001000101011110010100001000112212121111212222222122211212122112112211121222122111111112122211221221111111111111111", "positions_angstrom": [[0.234, 5.814, 11.844], [0.514, 7.755, 7.938], [7.578, 5.099, 5.976], [5.448, 2.96, 7.331], [0.422, 0.807, 14.164], [6.96, 9.418, 5.759], [7.552, 9.563, 12.696], [8.116, 2.559, 11.147], [2.654, 0.527, 9.416], [1.35, 4.02, 5.392], [7.334, 10.468, 17.773], [0.034, 3.964, 6.376], [1.242, 1.3, 9.672], [4.95, 1.583, 12.201], [3.249, 5.728, 5.622], [6.077, 6.374, 8.23], [7.47, 6.648, 5.403], [9.716, 6.3, 9.581], [10.163, 1.162, 9.991], [3.808, 7.034, 6.386], [5.836, 4.585, 10.516], [7.452, 1.209, 10.543], [5.039, 7.69, 5.558], [8.746, 9.787, 17.359], [9.812, 0.052, 11.167], [7.804, 9.263, 10.033], [8.419, 2.486, 12.727], [6.784, 5.841, 12.949], [6.71, 7.757, 7.663], [0.316, 5.029, 7.568], [6.826, 0.02, 9.648], [4.62, 0.213, 11.543], [4.504, 6.445, 7.76], [2.979, 3.756, 7.463], [7.202, 3.72, 10.51], [3.061, 0.123, 10.936], [8.068, 5.98, 11.86], [4.164, 3.02, 8.287], [9.383, 6.527, 11.159], [8.789, 8.221, 17.873], [4.05, 3.232, 5.14], [1.81, 6.017, 9.642], [5.555, 2.891, 5.724], [8.613, 9.425, 11.435], [9.461, 0.794, 8.57], [3.743, 1.508, 8.696], [9.966, 0.881, 7.041], [5.368, 10.204, 10.188], [0.534, 10.145, 6.728], [2.902, 4.169, 5.872], [2.411, 9.718, 8.468], [6.089, 6.03, 9.784], [6.595, 4.036, 5.212], [5.618, 5.01, 12.076], [0.008, 2.388, 6.764], [5.751, 9.462, 14.925], [6.237, 7.367, 13.265], [9.54, 8.084, 11.63], [2.862, 6.122, 12.237], [0.559, 6.25, 8.579], [9.084, 4.483, 5.811], [6.113, 8.979, 13.402], [1.488, 8.949, 7.382], [4.618, 3.834, 9.676], [8.576, 0.774, 6.231], [6.12, 1.372, 5.549], [6.996, 5.216, 7.512], [7.029, 0.372, 6.485], [1.711, 5.959, 11.25], [2.605, 8.134, 6.496], [6.599, 0.377, 8.11], [6.583, 7.89, 6.039], [10.448, 3.477, 16.614], [1.894, 10.396, 18.307], [6.591, 5.467, 23.852], [1.672, 0.219, 22.046], [5.152, 3.78, 19.844], [2.783, 8.966, 22.328], [0.337, 8.976, 19.839], [9.449, 3.718, 21.848], [3.099, 6.724, 18.223], [1.806, 4.997, 18.843], [8.261, 1.83, 20.19], [8.738, 3.789, 19.388], [4.148, 1.969, 23.817], [4.4, 7.32, 19.753], [0.196, 0.216, 23.434], [4.202, 0.22, 21.852], [9.397, 1.969, 23.808], [2.786, 1.969, 22.337], [8.033, 5.467, 22.325], [9.396, 5.472, 23.804], [6.592, 8.962, 23.853], [2.431, 1.479, 20.161], [1.34, 1.967, 23.861], [5.447, 0.214, 23.438], [4.199, 3.716, 21.853], [4.023, 3.527, 15.386], [5.42, 9.271, 19.705], [6.918, 3.715, 22.046], [9.332, 7.498, 19.682], [5.446, 7.214, 23.431], [1.309, 1.918, 16.644], [5.447, 3.715, 23.438], [8.034, 1.966, 22.33], [8.476, 5.632, 20.141], [8.959, 4.448, 17.473], [1.669, 3.717, 22.047], [5.56, 5.761, 19.707], [0.322, 3.495, 18.957], [9.446, 7.216, 21.841], [6.919, 0.216, 22.043], [9.116, 2.132, 15.725], [6.808, 3.599, 18.874], [0.728, 0.025, 16.08], [0.194, 3.717, 23.436], [0.589, 0.435, 19.747], [2.783, 5.469, 22.331], [1.338, 5.47, 23.855], [9.45, 0.221, 21.846], [2.981, 5.537, 20.352], [4.197, 7.214, 21.847], [6.591, 1.963, 23.857], [3.827, 0.157, 19.322], [1.734, 4.519, 16.863], [3.66, 3.747, 18.524], [3.156, 2.769, 16.836], [5.334, 1.527, 19.799], [1.112, 8.539, 16.487], [4.287, 1.069, 17.303], [8.081, 9.049, 20.269], [0.194, 7.216, 23.428], [9.909, 0.294, 18.063], [1.666, 7.217, 22.036], [4.149, 8.965, 23.803], [8.033, 8.966, 22.323], [6.932, 0.218, 19.694], [2.8, 10.294, 15.338], [6.917, 7.216, 22.035], [1.34, 8.964, 23.853], [1.771, 8.277, 18.31], [9.398, 8.968, 23.798], [4.147, 5.47, 23.808], [0.533, 6.593, 18.862], [6.335, 2.34, 14.566], [7.197, 5.169, 14.296], [9.773, 2.234, 14.092], [4.322, 10.044, 16.181], [4.793, 9.422, 12.547], [9.359, 6.928, 15.36], [0.2, 3.722, 14.556], [3.916, 8.978, 17.555], [3.299, 6.268, 15.234], [2.859, 3.074, 12.927], [9.628, 2.614, 10.47], [9.282, 9.804, 15.842], [6.442, 5.44, 16.875], [1.751, 9.203, 12.87], [2.933, 8.869, 20.159]]}, "structure_after_r2SCAN": {"cell_angstrom": [10.5, 10.5, 29.0], "elements": "O O Si O O O O Si Si O O Si O O O Si O O Si Si Si O O Si O O O Si O O Si Si O O O O O Si Si O O O Si Si O O Si O O Si O O O O O O O O O Si O Si Si O O O O Si Si O O Si Hf O O O Hf Hf O O O Hf O Hf O Hf Hf O O Hf Hf O O O O Hf O O O O Hf Hf O Hf Hf O O O O O O O O O Hf Hf Hf Hf O O O O O Hf O O Hf O O O O Hf O O O Hf Hf O O O Hf O O O Rb O Ti Ti O Rb O O Rb Rb O O Rb Rb O", "tags": "100010111010110001101101111100110011101101010001000101011110010100001000112212121111212222222122211212122112112211121222122111111112122211221221111111111111111", "positions_angstrom": [[0.414, 5.86, 11.801], [0.514, 7.755, 7.938], [7.578, 5.099, 5.976], [5.448, 2.96, 7.331], [0.605, 0.779, 13.754], [6.96, 9.418, 5.759], [7.593, 9.486, 12.53], [8.092, 2.514, 11.059], [2.682, 0.508, 9.426], [1.35, 4.02, 5.392], [7.551, 10.385, 17.297], [0.034, 3.964, 6.376], [1.276, 1.291, 9.682], [5.115, 1.319, 12.229], [3.249, 5.728, 5.622], [6.077, 6.374, 8.23], [7.47, 6.648, 5.403], [9.742, 6.234, 9.568], [10.192, 1.14, 9.977], [3.808, 7.034, 6.386], [5.877, 4.55, 10.477], [7.475, 1.136, 10.482], [5.039, 7.69, 5.558], [8.949, 9.68, 16.888], [9.861, -0.012, 11.1], [7.896, 9.203, 9.908], [8.352, 2.446, 12.63], [6.948, 5.681, 12.921], [6.71, 7.757, 7.663], [0.316, 5.029, 7.568], [6.863, -0.064, 9.614], [4.692, 0.009, 11.512], [4.504, 6.445, 7.76], [2.979, 3.756, 7.463], [7.213, 3.653, 10.331], [3.121, 0.049, 10.913], [8.232, 5.797, 11.836], [4.164, 3.02, 8.287], [9.495, 6.449, 11.154], [8.984, 8.11, 17.4], [4.05, 3.232, 5.14], [1.861, 6.031, 9.558], [5.555, 2.891, 5.724], [8.683, 9.35, 11.326], [9.461, 0.794, 8.57], [3.743, 1.508, 8.696], [9.966, 0.881, 7.041], [5.415, 10.043, 10.124], [0.534, 10.145, 6.728], [2.902, 4.169, 5.872], [2.411, 9.718, 8.468], [6.101, 6.02, 9.781], [6.595, 4.036, 5.212], [5.766, 4.884, 12.054], [0.008, 2.388, 6.764], [5.937, 9.364, 14.733], [6.416, 7.22, 13.167], [9.594, 8.017, 11.568], [3.089, 5.913, 12.058], [0.559, 6.25, 8.579], [9.084, 4.483, 5.811], [6.227, 8.824, 13.24], [1.488, 8.949, 7.382], [4.614, 3.826, 9.67], [8.576, 0.774, 6.231], [6.12, 1.372, 5.549], [6.996, 5.216, 7.512], [7.029, 0.372, 6.485], [1.871, 5.886, 11.157], [2.605, 8.134, 6.496], [6.599, 0.377, 8.11], [6.583, 7.89, 6.039], [10.702, 3.455, 16.208], [2.103, 10.359, 17.866], [6.839, 5.424, 23.369], [1.92, 0.176, 21.563], [5.432, 3.714, 19.373], [3.031, 8.923, 21.845], [0.582, 8.908, 19.386], [9.697, 3.674, 21.364], [3.35, 6.668, 17.737], [2.071, 4.973, 18.365], [8.522, 1.774, 19.694], [8.992, 3.746, 18.928], [4.396, 1.926, 23.333], [4.631, 7.277, 19.292], [0.444, 0.172, 22.95], [4.45, 0.176, 21.369], [9.645, 1.925, 23.324], [3.034, 1.925, 21.854], [8.281, 5.423, 21.841], [9.644, 5.428, 23.32], [6.84, 8.919, 23.37], [2.653, 1.446, 19.691], [1.588, 1.924, 23.377], [5.695, 0.17, 22.954], [4.447, 3.673, 21.37], [4.205, 3.342, 14.926], [5.657, 9.234, 19.237], [7.166, 3.671, 21.562], [9.604, 7.443, 19.222], [5.694, 7.17, 22.947], [1.538, 1.876, 16.235], [5.695, 3.672, 22.955], [8.282, 1.922, 21.847], [8.722, 5.589, 19.66], [9.232, 4.458, 17.032], [1.917, 3.674, 21.564], [5.782, 5.717, 19.314], [0.576, 3.456, 18.487], [9.694, 7.172, 21.358], [7.167, 0.172, 21.56], [9.407, 2.001, 15.465], [7.07, 3.593, 18.368], [0.908, 0.007, 15.695], [0.442, 3.673, 22.953], [0.81, 0.368, 19.316], [3.031, 5.425, 21.847], [1.586, 5.426, 23.371], [9.698, 0.177, 21.362], [3.191, 5.538, 19.878], [4.445, 7.171, 21.363], [6.839, 1.92, 23.373], [4.064, 0.124, 18.899], [1.993, 4.478, 16.383], [3.923, 3.738, 18.08], [3.367, 2.714, 16.433], [5.594, 1.495, 19.342], [1.339, 8.51, 16.022], [4.509, 1.029, 16.92], [8.342, 9.007, 19.782], [0.442, 7.173, 22.945], [10.128, 0.158, 17.603], [1.914, 7.174, 21.553], [4.397, 8.921, 23.32], [8.281, 8.922, 21.839], [7.183, 0.158, 19.227], [2.971, 10.31, 14.923], [7.165, 7.173, 21.552], [1.588, 8.92, 23.37], [2.021, 8.235, 17.838], [9.646, 8.924, 23.315], [4.395, 5.426, 23.325], [0.776, 6.552, 18.35], [6.615, 2.188, 14.756], [7.352, 5.041, 14.275], [9.896, 2.148, 13.777], [4.461, 10.018, 15.805], [4.847, 9.14, 12.41], [9.818, 6.767, 15.009], [0.321, 3.66, 14.139], [4.084, 8.942, 17.164], [3.827, 6.057, 14.814], [2.903, 2.74, 12.698], [9.64, 2.58, 10.445], [9.485, 9.7, 15.371], [6.964, 5.943, 16.77], [1.817, 8.964, 12.763], [3.167, 8.814, 19.691]]}, "run_times": ["melt and quench of 2 cells with the learned potential PET-MAD, 64 runs (159 atoms): 2,963 to 5,869 s each on 4 vCPUs (AMD EPYC, Intel Xeon).", "r²SCAN relaxation, 126 runs (159 atoms): 98 to 1,283 s each on 16 vCPUs (AMD EPYC, Intel Xeon).", "HSE06 single point, 4 runs (159 atoms): 597 to 708 s each on 16 vCPUs (AMD EPYC)."]}